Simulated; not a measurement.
{"formula": "KPuO2(AsO4)", "space_group": "P-1", "property": "refractive index and optical absorption", "method": {"name": "r²SCAN by independent particles, moved to HSE06's gap, without excitons, local fields, phonons or spin–orbit coupling", "program": "dft", "known_error": "We have no test on magnets, and in our tests on 54 other crystals with direct gaps over 1.2 eV, it missed the refractive index measured below the gap by 3% on average."}, "notes": ["Spin–orbit coupling, which is left out, splits a partly filled f shell, and may change the gap and this spectrum markedly.", "The onsets share the error of HSE06's gap. We have no test on such magnets, and in our tests on four magnetic dioxides of actinides HSE06 missed the measured gap by 0.3 eV on average.", "Coordinates of k are in the reciprocal axes of the conventional cell.", "The remaining notes are on the crystal's structure and ground state.", "A partly filled 5f shell has several states in r²SCAN, and a calculation can end in one that is up to 0.1 eV per atom above the lowest, with another gap and another ranking of the magnetic orders.", "r²SCAN puts the filled 5f levels of plutonium too high and the empty ones too low, so the real gap may be much wider than r²SCAN's, as it was by 1.5 to 2 eV in our tests of three dioxides.", "With spin–orbit coupling a gap in r²SCAN is usually too narrow, so it needn't be nearer the real one than the gap without.", "r²SCAN can choose the wrong magnetic order, or give one to a crystal that really has none."], "caution": "Some of these results are doubtful; see the notes after them.", "structure": {"cell": {"a": 5.701, "b": 5.936, "c": 9.889, "alpha": 94.17, "beta": 97.6, "gamma": 104.02}, "sites": [["K", "2i", 0.1001, 0.4792, 0.7807], ["Pu", "1a", 0, 0, 0], ["Pu", "1h", 0.5, 0.5, 0.5], ["As", "2i", 0.4637, 0.0267, 0.7445], ["O", "2i", 0.1603, 0.297, 0.041], ["O", "2i", 0.1924, 0.4105, 0.423], ["O", "2i", 0.247, 0.8936, 0.1694], ["O", "2i", 0.262, 0.9512, 0.8548], ["O", "2i", 0.4071, 0.2542, 0.666], ["O", "2i", 0.414, 0.7852, 0.6334]], "relaxed_in": "r²SCAN", "starting_structure": "a guess, made by putting other elements into another crystal's structure, and relaxing or resizing it with learned potentials"}, "values": {"refractive_index_at_long_wavelengths": 1.73, "electronic_permittivity": 3.01, "refractive_index_at_589_nm": 1.77, "refractive_index_at_589_nm_by_polarisation": {"at 14° from c": 1.73, "at 33° from b": 1.77, "at 52° from a": 1.81}, "birefringence_at_long_wavelengths": 0.088, "birefringence_at_589_nm": 0.077, "abbe_number": 25, "onset_of_direct_absorption_at_1_per_μm_eV": 3.49, "onset_above_band_gap_eV": 0.1, "onset_of_direct_absorption_at_10_per_μm_eV": 4.25, "direct_absorption_at_589_nm_per_μm": 0, "efficiency_of_an_ideal_solar_cell_0.5_μm_thick_by_direct_absorption_percent": 1.0}, "ground_state": {"method": "r²SCAN", "program": "dft", "energy_above_hull_meV_per_atom": 0, "magnetic_order": "ferromagnetic", "kind_of_order_is_decided_in_this_method": false}, "notes_on_the_results": {"notes": ["Every transition is moved up by 1.90 eV, which makes the least direct gap 3.45 eV, as in HSE06. The band gap in HSE06 is 3.39 eV, and without a phonon or the flip of a spin nothing is absorbed between the two.", "The transition across r²SCAN's least direct gap, at the zone-boundary point k = (0, 0.5, −0.5), is forbidden or nearly so: its Kane energy 2|p|²/m is under 0.01 eV. No transition at that point up to 3.0 eV higher has a mean Kane energy of 1 eV.", "Some polarisation reaches 1 per μm at 3.47 eV, and at 4.20 eV all of them do, a spread of 0.74 eV. The first polarisation lies at 32° from b and the last at 52° from a, 80° apart. In between, the strongest absorption falls back to 1.5 per μm, at 4.08 eV.", "Up to 10 eV, the mean ε₂, smoothed by 0.1 eV, has peaks of 1.6 at 4.7 eV, 1.2 at 5.6 eV, 2.6 at 8.1 eV and 3.3 at 9.1 eV.", "The shift exceeds the gap that it corrects, so the strength of the absorption near the edge is uncertain. Where that absorption is strong, the index is uncertain too, even at long wavelengths. In a magnet one shift for all transitions is crude, and those within an ion's own shell, which colour many such crystals, are missing. With Pu, spin–orbit coupling could lower the edge by anything from almost nothing to about 1.2 eV, and no value from this spectrum is corrected for that. If p, d or f levels of Pu form a band edge, spin–orbit coupling mixes them, which can brighten a weak or forbidden transition, though not one that parity forbids, and can shrink the spread between polarisations. r²SCAN misplaces the f levels of Pu, so the transitions from or to them are unreliable.", "The remaining notes are on the crystal's structure and ground state.", "The ground state's moments on plutonium are the spins alone, without the orbital moments that spin–orbit coupling brings. The real moments on plutonium, and their order, may be quite different, or they may vanish.", "The magnetic order is undecided, since the lowest states are too close to rank with confidence.", "The gap depends on the order: in r²SCAN and on the same k-points, another state, with opposed spins and no net moment, has a gap that is 0.11 eV wider."]}, "run_times": {"this_property": ["HSE06 single point with band energies, 2 runs (18 atoms, 24 k-points, bands at 5 k-points, spin-polarised): 9.0 to 14 min each on 16 vCPUs (Intel Xeon).", "PBEsol+U single point, 2 runs (18 atoms, 8 k-points, spin-polarised): 36 to 56 s each on 4 vCPUs (Intel Xeon).", "PBEsol+U search for the lowest filling of the orbitals (18 atoms, 8 k-points, spin-polarised, light settings): 2.2 min on 4 vCPUs (Intel Xeon).", "r²SCAN single point with independent-particle optics, 2 runs (18 atoms, 144 k-points, spin-polarised): 3.1 min (1 k-point for the optics, 52 empty bands) and 26 min (88 empty bands, k·p interpolation between the k-points) on 16 vCPUs (Intel Xeon).", "Together these used 14 vCPU-hours."]}}